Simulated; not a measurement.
{"formula": "LiDyO2", "space_group": "Pnma", "property": "relaxed structure and formation energy", "method": {"name": "r²SCAN", "program": "our DFT code", "known_error": "On compounds of trivalent lanthanides with 4f in the core in our tests, it missed measured volumes by 1.5% and five formation enthalpies by 0.1 eV per atom on average. Its competing phases and elements may have used one too. Put on one zero, their energies agreed within 0.13 meV per atom in nine of ten, but about one magnetic run in fifty ended in another state."}, "notes": ["A learned potential took the relaxation's first steps, and DFT finished it. No distortion of lower symmetry was looked for, except any that an order of spins or orbitals brings, so the crystal may be unstable against one.", "The hull is built from a list of measured and predicted phases of these elements, in the same method. Most of those were relaxed by a learned potential and then loosely by DFT, which in a few left the potential's cell as it was.", "A label such as O1 counts that element's sites, in the structure's order.", "The formation energy is relative to bcc Li, hcp Dy (taken without spin, though weak 5d moments would lower that metal by about 20 meV per atom in r²SCAN with 4f frozen) and O₂ molecules.", "Dy is calculated as trivalent, with its 4f electrons held in the core, so their moment and levels are left out. Its PAW file is pslibrary's, regenerated with an added f projector that was set by agreement with VASP.", "Holding 4f in the core leaves false steps in formation energy from one lanthanide to the next. In our tests against measurement, and relative to La₂O₃, the sesquioxides in plain r²SCAN are bound too weakly by 0.4 eV for each Pr, 0.25 for Nd and 0.1 for Sm, and too strongly by up to 0.1 for Tb to Er and 0.2 for Tm. Gd's and Lu's, with 4f in the valence, are 0.15 and 0.2 too weak on that scale. The steps are smaller in alloys. The energy above the hull mostly cancels these steps. A frozen 4f shell overstates the lanthanides' contraction. In our r²SCAN tests against measured cells, insulators' volumes were typically 2% too large with Pr or Nd and 1 to 2% too small with Dy to Tm, against 0.5% too large with Y, La or Lu.", "The gap in r²SCAN is usually too narrow, but the 4f levels that are left out, above all Pr's and Tb's, can really lie inside a wide gap, and make the real one narrower still."], "structure": {"cell": {"a": 11.147, "b": 3.366, "c": 5.266}, "sites": [["Li", "4c", 0.0665, 0.25, 0.0962], ["Dy", "4c", 0.3597, 0.25, 0.0457], ["O", "4c", 0.0266, 0.25, 0.7421], ["O", "4c", 0.2049, 0.25, 0.3056]], "relaxed_in": "r²SCAN", "before_relaxation": {"source": "a calculated one from the Materials Project", "space_group": "Pnma", "cell": {"a": 11.136, "b": 3.362, "c": 5.257}, "sites": [["Li", "4c", 0.0661, 0.25, 0.0987], ["Dy", "4c", 0.3595, 0.25, 0.0474], ["O", "4c", 0.0263, 0.25, 0.7436], ["O", "4c", 0.205, 0.25, 0.3074]]}}, "values": {"formation_energy_eV_per_atom": -3.197, "energy_above_hull_meV_per_atom": 0, "band_gap_eV": 5.31, "gap_is_direct": false, "least_direct_gap_eV": 5.32, "density_g_per_cm3": 6.77, "volume_Å3_per_atom": 12.35, "magnetic_order_without_4f_moments": "none", "dimensions_of_bonding": 3, "is_polar": false, "nearest_neighbours_Å": {"Li–O": 1.9, "Dy–O": 2.2}, "neighbours": {"Li": "4 O (1 at 1.90, 1 at 1.92 and 2 at 2.15 Å, the nearest two 139° apart) [LiO₄ tetrahedron, uneven bonds, angles 99 to 139°]", "Dy": "6 O at 2.20 to 2.40 Å [DyO₆ octahedron, angles 82 to 99°]", "O1": "3 Li (1 at 1.92 and 2 at 2.15 Å) and 3 Dy (2 at 2.35 and 1 at 2.40 Å)", "O2": "1 Li at 1.90 Å and 3 Dy (1 at 2.20 and 2 at 2.22 Å)"}, "shortest_distances_of_other_pairs_Å": {"Li–Li": 2.46, "Li–Dy": 2.98, "Dy–Dy": 3.37}, "lowest_mixture_of_other_formulas": [{"formula": "Dy2O3", "space_group": "Ia-3", "share_of_atoms": 0.625, "formation_energy_eV_per_atom": -3.911, "structure_is_from": "the Materials Project"}, {"formula": "Li2O", "space_group": "Fm-3m", "share_of_atoms": 0.375, "formation_energy_eV_per_atom": -1.982, "structure_is_from": "the Materials Project"}], "energy_above_that_mixture_meV_per_atom": -9}, "measured": ["Measured on LiDyO2 (P21/c): volume 13.18 Å³/atom (diffraction)."], "notes_on_the_results": {"notes": ["Through its 4 O, Li shares edges with 2 Li and 3 Dy, and corners with 2 Li (Li–O–Li 103°) and 6 Dy. Through its 6 O, Dy shares edges with 3 Li and 4 Dy, and corners with 6 Li and 4 Dy (Dy–O–Dy 127°).", "Learned potentials relaxed some other structures of this formula and put them higher, and DFT didn't calculate them, so one may still be lower. The nearest are in space groups P2_1/c and I4_1/amd, and are estimated to lie about 15 and 35 meV per atom higher.", "The relaxed crystal is itself among the listed phases, one from the Materials Project, and the Materials Project or the COD lists a sample in its space group.", "No moments survive from a start with parallel spins.", "The band gap is indirect, from a point near k = (0, 0, 0.13) to Γ. At their nearest, the two edges' k-points lie 0.16 Å⁻¹ apart. The least direct gap lies at Γ. Here k is in the reciprocal axes of the conventional cell."]}, "run_times": {"relaxation_and_ground_state": ["Our DFT code, r²SCAN single point, 2 runs (16 atoms): 11 s (48 k-points, spin-polarised) and 14 s (216 k-points) on 4 vCPUs (AMD EPYC).", "Our DFT code, r²SCAN relaxation (16 atoms, 48 k-points, 5 steps): 14 s on 4 vCPUs (AMD EPYC).", "Our DFT code, r²SCAN single point with band energies (16 atoms, 48 k-points, bands at 90 k-points): 8 s on 16 vCPUs (AMD EPYC).", "Our DFT code, r²SCAN single point with band energies (16 atoms, 48 k-points, bands at 11 k-points): 10 s on 4 vCPUs (AMD EPYC).", "Together these used 5.4 vCPU-minutes."]}}